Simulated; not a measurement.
{"formula": "SrGa2As2O7", "space_group": "R32", "property": "point defect", "of": {"defect": "interstitial H"}, "method": {"name": "r²SCAN supercell at one k-point, searched from several starting structures in PBEsol, corrected for its size, and set against HSE06's band edges", "program": "VASP 6.6.1, with our DFT code for the band edges and the permittivity, and pydefect 0.10.1 for the correction", "known_error": "Hydrogen's levels were 0.07 eV from measured ones on average in eight semiconductors, though in wide gaps it came out deep where a shallow state is also seen; formation energies were 0.5 eV off for Schottky and Frenkel pairs, nearly all in halides, and a like calculation of neutral oxygen vacancies was 0.8 eV off."}, "notes": ["Charges from +1 to −1 were calculated, in a supercell of 48 atoms whose images lie 10.1 Å apart. There, at one mean-value k-point, away from Γ, VASP relaxed twelve defect structures with PBEsol, and then, with r²SCAN, the best at each charge that the defect held. A relaxation stops, often at its first step in the second functional, once it is predicted to gain under 4 meV more in the first or 8 meV in the second, and that gain is counted. One that runs out of steps may have up to 50 meV left. The size correction (after Kumagai and Oba) uses a static permittivity of 5.5 to 11.3 by axis.", "Only its likeliest places were calculated, so a lower one may have been missed. Only the nearest neighbours are listed, so longer bonds may be left out. HSE06 often makes so wide a gap too narrow, by a few tenths of an eV or, in the widest, by over 2 eV, so levels may lie further from one edge or both than is given, and one just inside the true gap may be missed. The edges' error also passes into the formation energies of charged states, and of those with a shallow or localised carrier.", "The remaining notes are on the crystal's structure and ground state.", "The gap in r²SCAN is typically 20 to 30% too narrow, by our tests."], "caution": "Some of these results are doubtful; see the notes after them.", "structure": {"cell": {"a": 5.26, "c": 24.33}, "sites": [["Sr", "3a", 0, 0, 0], ["Ga", "6c", 0, 0, 0.4275], ["As", "6c", 0, 0, 0.231], ["O", "3b", 0, 0, 0.5], ["O", "18f", 0.0209, 0.4006, 0.9353]], "relaxed_in": "r²SCAN", "starting_structure": "a calculated one from the Open Quantum Materials Database"}, "values": {"host_band_gap_eV": 5.38, "stable_charges": [1, -1], "transition_levels": [{"charges": "+1/-1", "above_valence_band_eV": 3.29, "below_conduction_band_eV": 2.09}], "formation_energy_with_fermi_level_at_valence_band_top_eV": {"+1": -1.52, "-1": 5.06}, "formation_energy_with_fermi_level_in_mid_gap_eV": 1.17, "growth_for_these_energies": {"favours_the_defect": "most", "chemical_potentials_from_elements_at_0_K_eV": {"H": -0.71}, "in_equilibrium_with": ["H₂ gas at 1000 K and 1 bar"]}}, "ground_state": {"method": "r²SCAN", "program": "our DFT code", "energy_above_hull_meV_per_atom": 10, "magnetic_order": "none"}, "notes_on_the_results": {"notes": ["The perfect crystal gains by a distortion that a defect or a carrier set off in another calculation, so it is probably unstable at 0 K, and these numbers are for the undistorted form.", "Aligned by the mean electrostatic potential, HSE06's valence-band top lies 0.53 eV below r²SCAN's, and its conduction-band bottom 0.37 eV above r²SCAN's, whose gap is 4.48 eV with the supercell's settings. Unless it is said below, a deep level stays put while those edges move, so its depth changes by that edge's shift.", "The level (+1/−1) takes more than one electron at once (negative U), and there the charge 0 lies 0.41 eV higher with its electron self-trapped (and its self-interaction taken out).", "At a charge of +1, it has 1 O at 0.97 Å. At a charge of −1, it has 1 Ga at 1.69 Å, and one O atom has moved 0.8 Å away from it.", "The following capture's numbers are only for information, and aren't settled, since one of its two states is never stable. At a charge of 0 the defect can capture a hole from the valence-band top, which frees 3.70 eV. The atoms then move, by 6.0 amu^½ Å in mass-weighted distance, and give 1.74 eV to phonons, so the emission peaks at 1.96 eV. Of that relaxation, 0.41 eV is the correction for the cell's size, mostly for the ions' polarisation beyond it. The motion and its forces are only those within the cell. By the forces that set off that motion, the phonons' mean energy is 50 meV, and so the Huang–Rhys factor is 35. That makes the band 0.69 eV wide at half its height in the cold, and 0.80 eV at 300 K. The two states' parabolas cross 0.55 eV up, which is the classical barrier to capture without light. Any error in HSE06's gap passes into these energies. This capture is at the level (+1/0), 3.70 eV above the valence-band top and 1.68 eV below the conduction-band bottom. That isn't among the levels above, since the state at a charge of 0 misses being stable by 0.41 eV where it comes nearest. In that state the electron traps itself. 36% of its orbital is on one Ga, with 40% in all on four O and 10% on one As nearby. The Ga's 4 bonds to O, of 1.82 to 1.92 Å, lengthen by between 0.08 and 0.13 Å. The Ga moves 0.38 Å relative to those neighbours.", "At a charge of −1 at least one starting structure didn't settle, or rearranged the whole cell, and is left out.", "With the Fermi level at the valence-band top, the formation energy is 2.19 eV at a charge of 0. By these runs that charge is never stable.", "H₂ is taken as no richer than at 1000 K and 1 bar, and all else is at 0 K. Steam and hydrogen's other gaseous compounds are counted only as solids at 0 K, so in a crystal that hydrogen reduces easily the true formation energy is higher. With the Fermi level less than 1.52 eV above the valence-band top, or less than 0.32 eV below the conduction-band bottom, its energy is below zero, so it would form until it had pushed the Fermi level back."]}, "run_times": {"this_property": ["Our DFT code, r²SCAN single point (12 atoms, 49 k-points): 8 s on 4 vCPUs (AMD EPYC).", "Our DFT code, HSE06 single point with band energies (12 atoms, 36 k-points, bands at 2 k-points): 37 s on 16 vCPUs (AMD EPYC).", "Our DFT code, r²SCAN single point with band energies (12 atoms, 108 k-points, bands at 4 k-points): 11 s on 4 vCPUs (AMD EPYC).", "Our DFT code, r²SCAN DFPT Γ-point phonons, permittivity and Born charges with their ground state (12 atoms, 49 k-points, further k-points of its own for the field's response): 16 s on 16 vCPUs (AMD EPYC).", "pydefect, finite-size charge corrections, 20 runs: 3 to 4 s each on 4 vCPUs (AMD EPYC), summing to 64 s.", "Its runs, timed or not, include those on the perfect crystal, and any on an element, but not those behind its hull of competing phases."]}}